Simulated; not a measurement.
{"formula": "Al2GeS", "space_group": "I-42d", "property": "electronic permittivity and Born charges", "method": {"name": "HSE06 perturbation theory, with the ions held, on the structure from r²SCAN", "program": "dft", "known_error": "In our tests of HSE06 on 19 crystals without moments, the electronic permittivity was typically 2% from the measured one, and at worst 35% too low."}, "notes": ["Those differ slightly, which adds to the error of any difference between the runs, and can by itself fail a check.", "The indices and the reflectance, at normal incidence, hold well below the gap and above the vibrations, and the polarisability is by Clausius and Mossotti's relation. A single permittivity is a mean over directions, and the single index and the reflectance follow from the mean electronic permittivity. The principal indices are listed lowest first, and the birefringence is their spread.", "Tensors have x along a and y in the plane of a and b, and a Born tensor is that of the atom at its site's listed position, with a row for each direction of the field.", "The structure's stability wasn't tested in HSE06.", "The remaining notes are on the crystal's structure and ground state.", "The gap in r²SCAN is typically 20 to 30% too narrow, by our tests."], "caution": "Some of these results are doubtful; see the notes after them.", "values": {"electronic_permittivity": 8.68, "refractive_index": 2.95, "principal_refractive_indices": [2.919, 2.919, 3.0], "birefringence": 0.081, "reflectance_below_the_gap": 0.243, "electronic_polarisability_Å3_per_formula_unit": 15.0, "electronic_permittivity_tensor": [[8.52, 0, 0], [0, 8.52, 0], [0, 0, 9.0]], "born_charges_e": [{"site": "Al", "mean": 2.21, "tensor": [[2.24, 0, 0], [0, 2.18, -0.08], [0, 0.07, 2.22]]}, {"site": "Ge", "mean": -1.51, "tensor": [[-1.5, 0.04, 0], [-0.04, -1.5, 0], [0, 0, -1.54]]}, {"site": "S", "mean": -2.91, "tensor": [[-2.92, -0.16, 0], [0.16, -2.92, 0], [0, 0, -2.9]]}]}, "structure": {"cell": {"a": 5.563, "c": 11.317}, "sites": [["Al", "8d", 0.2485, 0.25, 0.125], ["Ge", "4a", 0, 0, 0], ["S", "4b", 0, 0, 0.5]], "relaxed_in": "r²SCAN", "starting_structure": "a calculated one from the Alexandria database"}, "ground_state": {"method": "r²SCAN", "program": "dft", "energy_above_hull_meV_per_atom": 41, "magnetic_order": "none"}, "notes_on_the_results": {"notes": ["The field's first k-mesh was too coarse, so HSE06's response is from a finer one.", "Where the gap without exact exchange is narrow or closed, as it is here, HSE06's electronic permittivity can be far off."]}, "run_times": {"this_property": ["HSE06 single point (8 atoms, 32 k-points): 9 s on 16 vCPUs (AMD EPYC).", "HSE06 DFPT permittivity and Born charges with their ground state (8 atoms, 32 k-points): 4.5 min on 16 vCPUs (AMD EPYC).", "HSE06 DFPT permittivity and Born charges with their ground state (8 atoms, 5×5×5 k-mesh, 6×6×6 k-mesh for the field's response in a reduced basis, 800-point k-mesh for the sum of the electric susceptibility, 3×3×3 k-mesh for the exact exchange in that response): 8.6 min on 32 vCPUs (AMD EPYC).", "r²SCAN DFPT permittivity and Born charges with their ground state (8 atoms, 32 k-points): 44 s on 4 vCPUs (AMD EPYC).", "r²SCAN DFPT permittivity and Born charges with their ground state (8 atoms, 5×5×5 k-mesh, further k-points of its own for the field's response): 28 s on 4 vCPUs (Intel Xeon 6975P-C).", "Together these used 5.9 vCPU-hours."]}}